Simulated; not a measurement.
{"material": "amorphous Nb₀.₇Zr₀.₃O₂.₃₅ on InGaAs₂", "family": "amorphous insulators on silicon, germanium and other cubic channels", "design": {"channel": "InGaAs2", "host": "Nb", "guest": "Zr", "share": 0.3, "nitrogen": 0}, "what": "one periodic stack of amorphous Nb₀.₇Zr₀.₃O₂.₃₅ and InGaAs₂(001), with two interfaces", "formula": "Ga24In24Nb28Zr12As40O106", "method": "A stack is periodic, with two abrupt interfaces on InGaAs₂(001), and has no native oxide, interlayer, hydrogen or fixed charge. Both of the channel's faces end in Ga and In. The insulator has just enough extra anions to take the electrons of the faces' cut bonds. The channel is an unstrained, ordered cell of eight atoms, and not a random alloy. The insulator was melted and quenched between the faces by the learned potential PET-MAD, with every mass set to 25 u, under restraints that keep the channel whole, its back bonds free of anions, the anions apart and the film unpolarised. Then r²SCAN relaxed it for up to about eight steps at one k-point, with the channel's inner planes held, and lined up the two sides by the potentials at their atoms. The insulator's edges are medians over 6 cells of the glass alone, which PET-MAD quenched and r²SCAN relaxed. They are from PBE0 with 1/ε∞ of exact exchange, in one snapshot of PET-MAD's zero-point and 300 K vibrations. The channel's edges are HSE06's at r²SCAN's lattice, with the valence edge raised as spin–orbit coupling raises r²SCAN's. The code is our DFT code, but for the channel's lattice and spin–orbit shift and the glass's ε∞, which are VASP's.", "check_against_measurements": {"summary": "This method failed its check, against internal photoemission from one group on 12 channels and photoemission from seven groups on silicon. Between channels, a change in the insulator's conduction edge over the channel's valence edge was 0.68 eV off (root mean square), where 0.5 was allowed and predicting no change gives 0.70. A change of insulator was 0.69 eV off for electrons, against 0.64, and 0.87 for holes, against 0.92. Without silica, both were about twice as far off as predicting no change. Against internal photoemission, the conduction edges of insulators other than silica lay 0.5 eV too low on silicon, on average, and 0.5 eV too high on germanium. Barriers for holes were 0.7 eV too high on average, and Al₂O₃'s and HfO₂'s on silicon 0.9 to 2.3 eV too high. Nine of the alloy channels weren't compared, SiGe among them. The channel's gap, which the barrier for electrons subtracts, is unchecked, as are the density, the permittivity and the bonds.", "properties": {}}, "caveats": ["The potential feels no long-range field, and it sets where the ions near the interface end up, and so the interface's dipole. Melting eight pairs again in r²SCAN moved their mean barriers by up to 0.7 eV, and the standard errors leave that out.", "A stack has a gap if r²SCAN gives it over 0.3 eV at its one k-point. The others are averaged in, and the mean is unsound if they are the majority.", "By our own rule, a cell is partly crystallised if its cations' strongest Bragg peak is over half a perfect crystal's. Glassy ones have 0.15 to 0.4 of it, and some lie between.", "The hybrid's gaps of these glasses can miss those of real films by about 2 eV either way. Silica's is 9.9 eV against a measured 8.9 (Afanas'ev and Stesmans, 2000)."], "this_stack": {"electron_barrier_ev": 1.449, "hole_barrier_ev": 3.347, "r2scan_gap_at_one_k_point_ev": 1.389}, "mean_of_all_stacks": {"electron_barrier_ev": 1.512, "hole_barrier_ev": 3.283, "percent_with_a_gap": 100.0}, "partly_crystallised": false, "strongest_bragg_peak_of_the_cations": 0.29, "mean_atom_of_the_channel_faces": {"bonds_to_insulator_anions": 2.25, "bonds_to_insulator_cations": 0.188, "bonds_along_the_face": 0.0, "share_with_under_four_bonds": 0.0}, "largest_force_left_ev_angstrom": 0.099, "quench_ps": 13.8, "structure_from_learned_potential": {"lattice_angstrom": [[11.782, 0.0, 0.0], [0.0, 11.782, 0.0], [0.0, 0.0, 36.422]], "sites_fractional": [["Ga", 0.9564, 0.992, 0.4018], ["In", 0.2849, 0.278, 0.4013], ["Ga", 0.9766, 0.4878, 0.398], ["In", 0.2503, 0.7717, 0.398], ["Ga", 0.4612, 0.9724, 0.4099], ["In", 0.7603, 0.2637, 0.4052], ["Ga", 0.4604, 0.5074, 0.4156], ["In", 0.7376, 0.7561, 0.404], ["As", 0.1133, 0.3681, 0.3639], ["As", 0.3959, 0.1248, 0.365], ["As", 0.0963, 0.8822, 0.3632], ["As", 0.3788, 0.6259, 0.3649], ["As", 0.6067, 0.3863, 0.3713], ["As", 0.8795, 0.1357, 0.3609], ["As", 0.5939, 0.8687, 0.3646], ["As", 0.8804, 0.6343, 0.3616], ["Ga", 0.0023, 0.2497, 0.3217], ["In", 0.25, 0.0051, 0.3254], ["Ga", 0.9996, 0.7494, 0.3216], ["In", 0.2458, 0.4979, 0.324], ["Ga", 0.508, 0.253, 0.3255], ["In", 0.7417, 0.9955, 0.325], ["Ga", 0.4953, 0.7445, 0.3225], ["In", 0.7445, 0.4964, 0.3254], ["As", 0.1151, 0.125, 0.283], ["As", 0.385, 0.375, 0.283], ["As", 0.1151, 0.625, 0.283], ["As", 0.385, 0.875, 0.283], ["As", 0.6151, 0.125, 0.283], ["As", 0.885, 0.375, 0.283], ["As", 0.6151, 0.625, 0.283], ["As", 0.885, 0.875, 0.283], ["Ga", 0.0, 0.0, 0.2426], ["In", 0.25, 0.25, 0.2426], ["Ga", 0.0, 0.5, 0.2426], ["In", 0.25, 0.75, 0.2426], ["Ga", 0.5, 0.0, 0.2426], ["In", 0.75, 0.25, 0.2426], ["Ga", 0.5, 0.5, 0.2426], ["In", 0.75, 0.75, 0.2426], ["As", 0.1151, 0.375, 0.2022], ["As", 0.385, 0.125, 0.2022], ["As", 0.1151, 0.875, 0.2022], ["As", 0.385, 0.625, 0.2022], ["As", 0.6151, 0.375, 0.2022], ["As", 0.885, 0.125, 0.2022], ["As", 0.6151, 0.875, 0.2022], ["As", 0.885, 0.625, 0.2022], ["Ga", 0.0, 0.25, 0.1617], ["In", 0.25, 0.0, 0.1617], ["Ga", 0.0, 0.75, 0.1617], ["In", 0.25, 0.5, 0.1617], ["Ga", 0.5, 0.25, 0.1617], ["In", 0.75, 0.0, 0.1617], ["Ga", 0.5, 0.75, 0.1617], ["In", 0.75, 0.5, 0.1617], ["As", 0.1151, 0.125, 0.1213], ["As", 0.385, 0.375, 0.1213], ["As", 0.1151, 0.625, 0.1213], ["As", 0.385, 0.875, 0.1213], ["As", 0.6151, 0.125, 0.1213], ["As", 0.885, 0.375, 0.1213], ["As", 0.6151, 0.625, 0.1213], ["As", 0.885, 0.875, 0.1213], ["Ga", 0.9993, 0.0008, 0.0839], ["In", 0.2521, 0.2488, 0.0821], ["Ga", 0.9976, 0.5023, 0.0802], ["In", 0.2492, 0.7497, 0.0803], ["Ga", 0.4967, 0.0051, 0.0817], ["In", 0.7453, 0.2574, 0.0796], ["Ga", 0.5028, 0.5018, 0.0796], ["In", 0.7536, 0.7434, 0.0798], ["As", 0.1229, 0.3796, 0.0433], ["As", 0.389, 0.1343, 0.0408], ["As", 0.1132, 0.8851, 0.044], ["As", 0.3826, 0.6212, 0.0397], ["As", 0.6209, 0.3858, 0.0356], ["As", 0.8921, 0.1287, 0.0449], ["As", 0.6135, 0.8777, 0.0445], ["As", 0.8851, 0.6216, 0.0355], ["Ga", 0.0209, 0.2412, 0.007], ["In", 0.2444, 0.0137, 0.0048], ["Ga", 0.993, 0.7739, 0.0035], ["In", 0.2709, 0.4725, 0.9996], ["Ga", 0.503, 0.2567, 0.9978], ["In", 0.752, 0.0073, 0.0092], ["Ga", 0.4729, 0.7802, 0.0074], ["In", 0.7503, 0.5059, 0.9886], ["O", 0.854, 0.7127, 0.685], ["O", 0.1481, 0.0534, 0.8821], ["O", 0.6169, 0.1335, 0.9917], ["O", 0.9965, 0.4094, 0.8919], ["O", 0.0806, 0.7185, 0.744], ["Zr", 0.4068, 0.3414, 0.9182], ["O", 0.6955, 0.803, 0.4616], ["O", 0.6916, 0.8045, 0.8239], ["O", 0.7983, 0.9833, 0.4997], ["O", 0.8794, 0.1158, 0.7371], ["O", 0.3337, 0.9019, 0.427], ["Nb", 0.052, 0.8738, 0.6027], ["O", 0.2989, 0.1104, 0.7083], ["Nb", 0.5519, 0.165, 0.7341], ["O", 0.501, 0.1571, 0.7815], ["O", 0.6848, 0.4454, 0.8794], ["Nb", 0.7814, 0.7946, 0.6489], ["O", 0.0193, 0.1922, 0.5905], ["O", 0.0663, 0.0065, 0.6309], ["Nb", 0.8307, 0.8688, 0.806], ["O", 0.5172, 0.2373, 0.9439], ["O", 0.1148, 0.7214, 0.8247], ["O", 0.788, 0.9594, 0.6456], ["Nb", 0.1779, 0.6591, 0.9302], ["Nb", 0.1592, 0.1388, 0.9274], ["O", 0.8273, 0.7631, 0.7665], ["O", 0.0153, 0.3635, 0.5227], ["O", 0.9146, 0.7779, 0.4944], ["O", 0.1838, 0.5196, 0.9531], ["O", 0.1849, 0.5671, 0.8811], ["O", 0.8919, 0.172, 0.6567], ["O", 0.0962, 0.7296, 0.9682], ["O", 0.0894, 0.3451, 0.6409], ["Zr", 0.1869, 0.107, 0.8288], ["O", 0.8814, 0.592, 0.8636], ["Nb", 0.22, 0.3852, 0.6153], ["O", 0.1152, 0.1234, 0.7762], ["Nb", 0.358, 0.2, 0.6686], ["O", 0.4893, 0.007, 0.7256], ["O", 0.0413, 0.714, 0.897], ["O", 0.6259, 0.1292, 0.887], ["Nb", 0.5609, 0.7896, 0.5907], ["Nb", 0.8254, 0.0621, 0.6844], ["O", 0.7492, 0.1325, 0.4423], ["O", 0.4636, 0.2648, 0.7079], ["O", 0.9818, 0.9398, 0.9122], ["O", 0.1961, 0.735, 0.4517], ["O", 0.4251, 0.716, 0.6017], ["Nb", 0.123, 0.1286, 0.4689], ["Nb", 0.0585, 0.6083, 0.8553], ["O", 0.8777, 0.8665, 0.9862], ["O", 0.4639, 0.7893, 0.891], ["O", 0.6283, 0.6663, 0.8842], ["O", 0.6864, 0.24, 0.7461], ["Nb", 0.0399, 0.059, 0.737], ["Zr", 0.5447, 0.9549, 0.6706], ["O", 0.1573, 0.9406, 0.7266], ["O", 0.8306, 0.4805, 0.9365], ["O", 0.7033, 0.8977, 0.8948], ["Zr", 0.9399, 0.7877, 0.7279], ["O", 0.338, 0.6859, 0.9397], ["O", 0.627, 0.5702, 0.9496], ["O", 0.1797, 0.7815, 0.6004], ["O", 0.3179, 0.8605, 0.7638], ["O", 0.5291, 0.9717, 0.8433], ["Nb", 0.6099, 0.0952, 0.9384], ["O", 0.9888, 0.913, 0.7702], ["O", 0.7888, 0.0216, 0.801], ["Zr", 0.2898, 0.6752, 0.572], ["O", 0.0005, 0.1149, 0.518], ["O", 0.1621, 0.9609, 0.4901], ["Nb", 0.0778, 0.2337, 0.543], ["Nb", 0.7723, 0.5861, 0.8994], ["Nb", 0.3271, 0.9526, 0.7212], ["Nb", 0.9864, 0.3456, 0.8414], ["O", 0.1075, 0.2517, 0.8434], ["O", 0.4354, 0.5062, 0.911], ["O", 0.4249, 0.8112, 0.4862], ["Nb", 0.0603, 0.1722, 0.6409], ["O", 0.9301, 0.7944, 0.6209], ["O", 0.0576, 0.5068, 0.4441], ["O", 0.874, 0.3889, 0.4276], ["O", 0.3476, 0.3527, 0.6453], ["O", 0.0061, 0.1949, 0.9219], ["O", 0.5652, 0.8057, 0.5422], ["Nb", 0.9693, 0.4136, 0.4716], ["O", 0.5021, 0.2918, 0.8722], ["O", 0.0382, 0.4826, 0.8213], ["O", 0.5502, 0.9261, 0.6146], ["O", 0.2552, 0.2561, 0.9152], ["O", 0.7499, 0.0169, 0.9514], ["O", 0.1998, 0.1913, 0.5111], ["O", 0.2239, 0.1698, 0.6391], ["Nb", 0.5969, 0.8446, 0.8644], ["Nb", 0.5141, 0.6826, 0.4988], ["Nb", 0.6862, 0.2906, 0.876], ["O", 0.6686, 0.635, 0.512], ["O", 0.2583, 0.0191, 0.946], ["O", 0.1566, 0.9381, 0.8238], ["Nb", 0.5114, 0.6428, 0.9232], ["O", 0.4651, 0.1097, 0.65], ["O", 0.4165, 0.6187, 0.532], ["Zr", 0.8431, 0.8797, 0.9318], ["O", 0.6461, 0.8231, 0.6776], ["O", 0.2355, 0.7614, 0.5271], ["O", 0.3696, 0.3958, 0.43], ["O", 0.8771, 0.5238, 0.4954], ["Zr", 0.0878, 0.8773, 0.8746], ["O", 0.5217, 0.7665, 0.9592], ["O", 0.073, 0.1441, 0.6958], ["O", 0.9107, 0.2927, 0.798], ["O", 0.6716, 0.2307, 0.8252], ["O", 0.2083, 0.3057, 0.5728], ["O", 0.8202, 0.9209, 0.4158], ["O", 0.8506, 0.2788, 0.867], ["O", 0.3528, 0.87, 0.9912], ["O", 0.3434, 0.1398, 0.8361], ["O", 0.9294, 0.8503, 0.8435], ["O", 0.9306, 0.9434, 0.7003], ["O", 0.3873, 0.3613, 0.9766], ["Zr", 0.9639, 0.9414, 0.5032], ["O", 0.0011, 0.0205, 0.4498], ["Zr", 0.5108, 0.1419, 0.8377], ["O", 0.224, 0.8283, 0.9043], ["Nb", 0.2633, 0.8352, 0.4825], ["O", 0.8148, 0.7119, 0.9269], ["O", 0.3825, 0.8826, 0.6802], ["O", 0.2287, 0.1412, 0.4336], ["O", 0.7486, 0.2626, 0.9262], ["O", 0.4965, 0.9925, 0.9338], ["Nb", 0.7995, 0.6688, 0.4841], ["Nb", 0.9039, 0.3199, 0.9254], ["O", 0.5033, 0.5981, 0.4548], ["Zr", 0.7916, 0.1861, 0.7849], ["O", 0.0113, 0.9109, 0.5558], ["Nb", 0.7181, 0.982, 0.4553], ["O", 0.7919, 0.6198, 0.4366], ["O", 0.6994, 0.7236, 0.6101], ["O", 0.2294, 0.5342, 0.5967], ["O", 0.5613, 0.998, 0.4475], ["Zr", 0.3663, 0.8689, 0.935], ["O", 0.9304, 0.3262, 0.9762], ["O", 0.0392, 0.262, 0.4589], ["Zr", 0.1519, 0.8295, 0.7784], ["O", 0.6648, 0.0785, 0.6951], ["O", 0.1267, 0.153, 0.9817]]}, "structure_after_r2scan": {"lattice_angstrom": [[11.782, 0.0, 0.0], [0.0, 11.782, 0.0], [0.0, 0.0, 36.422]], "sites_fractional": [["Ga", 0.9543, 0.9847, 0.3991], ["In", 0.2807, 0.2651, 0.3996], ["Ga", 0.9806, 0.479, 0.3982], ["In", 0.251, 0.7666, 0.3978], ["Ga", 0.4638, 0.9616, 0.4107], ["In", 0.761, 0.2579, 0.4042], ["Ga", 0.4572, 0.4925, 0.4148], ["In", 0.7382, 0.7471, 0.4018], ["As", 0.1132, 0.3618, 0.3632], ["As", 0.4009, 0.1176, 0.365], ["As", 0.0989, 0.8783, 0.3626], ["As", 0.3798, 0.6211, 0.3652], ["As", 0.6058, 0.3814, 0.3713], ["As", 0.8794, 0.1327, 0.3595], ["As", 0.5922, 0.8621, 0.3638], ["As", 0.8875, 0.6301, 0.3626], ["Ga", 0.0004, 0.2484, 0.3208], ["In", 0.2506, 0.0043, 0.3254], ["Ga", 0.0002, 0.7481, 0.3212], ["In", 0.2444, 0.4963, 0.3241], ["Ga", 0.5072, 0.2515, 0.3253], ["In", 0.7388, 0.9925, 0.3251], ["Ga", 0.4916, 0.7411, 0.3219], ["In", 0.7451, 0.4964, 0.3261], ["As", 0.1151, 0.125, 0.283], ["As", 0.385, 0.375, 0.283], ["As", 0.1151, 0.625, 0.283], ["As", 0.385, 0.875, 0.283], ["As", 0.6151, 0.125, 0.283], ["As", 0.885, 0.375, 0.283], ["As", 0.6151, 0.625, 0.283], ["As", 0.885, 0.875, 0.283], ["Ga", 0.0, 0.0, 0.2426], ["In", 0.25, 0.25, 0.2426], ["Ga", 0.0, 0.5, 0.2426], ["In", 0.25, 0.75, 0.2426], ["Ga", 0.5, 0.0, 0.2426], ["In", 0.75, 0.25, 0.2426], ["Ga", 0.5, 0.5, 0.2426], ["In", 0.75, 0.75, 0.2426], ["As", 0.1151, 0.375, 0.2022], ["As", 0.385, 0.125, 0.2022], ["As", 0.1151, 0.875, 0.2022], ["As", 0.385, 0.625, 0.2022], ["As", 0.6151, 0.375, 0.2022], ["As", 0.885, 0.125, 0.2022], ["As", 0.6151, 0.875, 0.2022], ["As", 0.885, 0.625, 0.2022], ["Ga", 0.0, 0.25, 0.1617], ["In", 0.25, 0.0, 0.1617], ["Ga", 0.0, 0.75, 0.1617], ["In", 0.25, 0.5, 0.1617], ["Ga", 0.5, 0.25, 0.1617], ["In", 0.75, 0.0, 0.1617], ["Ga", 0.5, 0.75, 0.1617], ["In", 0.75, 0.5, 0.1617], ["As", 0.1151, 0.125, 0.1213], ["As", 0.385, 0.375, 0.1213], ["As", 0.1151, 0.625, 0.1213], ["As", 0.385, 0.875, 0.1213], ["As", 0.6151, 0.125, 0.1213], ["As", 0.885, 0.375, 0.1213], ["As", 0.6151, 0.625, 0.1213], ["As", 0.885, 0.875, 0.1213], ["Ga", 0.9998, 0.0009, 0.0835], ["In", 0.2534, 0.2477, 0.0818], ["Ga", 0.9991, 0.5006, 0.0801], ["In", 0.2502, 0.7483, 0.0804], ["Ga", 0.498, 0.004, 0.0815], ["In", 0.7466, 0.2563, 0.0795], ["Ga", 0.5037, 0.5001, 0.0797], ["In", 0.7549, 0.7422, 0.08], ["As", 0.1243, 0.3782, 0.0424], ["As", 0.3909, 0.133, 0.0401], ["As", 0.1146, 0.8844, 0.0438], ["As", 0.3841, 0.6192, 0.0395], ["As", 0.6221, 0.3844, 0.0351], ["As", 0.8941, 0.1296, 0.0439], ["As", 0.6153, 0.8763, 0.0441], ["As", 0.8864, 0.6196, 0.0353], ["Ga", 0.0241, 0.2396, 0.0055], ["In", 0.2456, 0.012, 0.0042], ["Ga", 0.9948, 0.7717, 0.0038], ["In", 0.2745, 0.4706, 0.9989], ["Ga", 0.5064, 0.2537, 0.9969], ["In", 0.7551, 0.0047, 0.009], ["Ga", 0.4741, 0.7782, 0.0076], ["In", 0.7512, 0.5053, 0.9884], ["O", 0.8493, 0.6854, 0.6881], ["O", 0.1517, 0.0482, 0.8802], ["O", 0.6179, 0.1286, 0.9908], ["O", 0.9978, 0.4183, 0.888], ["O", 0.0794, 0.7019, 0.7462], ["Zr", 0.4099, 0.3385, 0.9178], ["O", 0.7055, 0.7946, 0.4586], ["O", 0.692, 0.8024, 0.8252], ["O", 0.8022, 0.9695, 0.4974], ["O", 0.8795, 0.0995, 0.7357], ["O", 0.3381, 0.8893, 0.4289], ["Nb", 0.0299, 0.8429, 0.6016], ["O", 0.2989, 0.0866, 0.7075], ["Nb", 0.5545, 0.1514, 0.7335], ["O", 0.5109, 0.1407, 0.7816], ["O", 0.6873, 0.4439, 0.8795], ["Nb", 0.7613, 0.7581, 0.6538], ["O", 0.024, 0.1587, 0.5881], ["O", 0.0646, 0.9723, 0.6296], ["Nb", 0.8301, 0.864, 0.8064], ["O", 0.5254, 0.2372, 0.9429], ["O", 0.1095, 0.7169, 0.8268], ["O", 0.7513, 0.9288, 0.6533], ["Nb", 0.1782, 0.6562, 0.9303], ["Nb", 0.161, 0.1342, 0.926], ["O", 0.8256, 0.7519, 0.7685], ["O", 0.0166, 0.3448, 0.5215], ["O", 0.9133, 0.7584, 0.4902], ["O", 0.1851, 0.5156, 0.9526], ["O", 0.1852, 0.5636, 0.8813], ["O", 0.8913, 0.1341, 0.6533], ["O", 0.0992, 0.7269, 0.9687], ["O", 0.0858, 0.3116, 0.6387], ["Zr", 0.1895, 0.1022, 0.8277], ["O", 0.8771, 0.5965, 0.8629], ["Nb", 0.2175, 0.3536, 0.6143], ["O", 0.113, 0.1149, 0.7749], ["Nb", 0.3591, 0.1724, 0.6678], ["O", 0.492, 0.9895, 0.7264], ["O", 0.0397, 0.7088, 0.8979], ["O", 0.6297, 0.1276, 0.8867], ["Nb", 0.5415, 0.7492, 0.5966], ["Nb", 0.8265, 0.0384, 0.6861], ["O", 0.7525, 0.1249, 0.4407], ["O", 0.4595, 0.2439, 0.7074], ["O", 0.9912, 0.9366, 0.9131], ["O", 0.1952, 0.7214, 0.451], ["O", 0.3977, 0.6867, 0.6046], ["Nb", 0.1153, 0.1129, 0.4653], ["Nb", 0.0547, 0.5994, 0.857], ["O", 0.8806, 0.8655, 0.9858], ["O", 0.4631, 0.7849, 0.8914], ["O", 0.6285, 0.6652, 0.8847], ["O", 0.6854, 0.2351, 0.7447], ["Nb", 0.044, 0.0412, 0.737], ["Zr", 0.5598, 0.9335, 0.6728], ["O", 0.1619, 0.9242, 0.7288], ["O", 0.8345, 0.4817, 0.9363], ["O", 0.7041, 0.896, 0.8957], ["Zr", 0.9377, 0.7659, 0.7297], ["O", 0.3395, 0.6825, 0.9409], ["O", 0.6289, 0.5667, 0.9491], ["O", 0.1483, 0.7408, 0.5991], ["O", 0.3206, 0.8361, 0.7641], ["O", 0.5285, 0.9685, 0.8448], ["Nb", 0.6128, 0.0906, 0.9381], ["O", 0.988, 0.8996, 0.7696], ["O", 0.7865, 0.0151, 0.7992], ["Zr", 0.2721, 0.6462, 0.5712], ["O", 0.0002, 0.0949, 0.5161], ["O", 0.1582, 0.9429, 0.4887], ["Nb", 0.0795, 0.2118, 0.5402], ["Nb", 0.7716, 0.5871, 0.8997], ["Nb", 0.3354, 0.9291, 0.7219], ["Nb", 0.9875, 0.3431, 0.838], ["O", 0.1094, 0.2493, 0.8403], ["O", 0.4362, 0.5033, 0.9108], ["O", 0.4232, 0.7878, 0.4888], ["Nb", 0.0617, 0.1377, 0.6378], ["O", 0.8984, 0.7821, 0.6213], ["O", 0.0604, 0.4932, 0.4449], ["O", 0.8771, 0.3807, 0.4262], ["O", 0.3449, 0.324, 0.6447], ["O", 0.0137, 0.2009, 0.9181], ["O", 0.5512, 0.7668, 0.5486], ["Nb", 0.9679, 0.4019, 0.4715], ["O", 0.5069, 0.2898, 0.8713], ["O", 0.0343, 0.4827, 0.819], ["O", 0.5429, 0.8887, 0.6184], ["O", 0.2615, 0.2474, 0.9138], ["O", 0.7558, 0.0175, 0.9509], ["O", 0.198, 0.175, 0.5072], ["O", 0.2247, 0.1383, 0.6376], ["Nb", 0.5972, 0.8418, 0.8656], ["Nb", 0.5013, 0.6543, 0.5011], ["Nb", 0.6883, 0.2897, 0.8757], ["O", 0.6613, 0.6219, 0.5098], ["O", 0.2575, 0.0123, 0.9449], ["O", 0.1596, 0.9319, 0.8224], ["Nb", 0.5104, 0.6406, 0.9237], ["O", 0.4712, 0.0847, 0.6509], ["O", 0.4015, 0.5876, 0.5334], ["Zr", 0.8488, 0.879, 0.9316], ["O", 0.6315, 0.7836, 0.6845], ["O", 0.2292, 0.7445, 0.527], ["O", 0.3603, 0.3855, 0.4284], ["O", 0.872, 0.51, 0.4931], ["Zr", 0.0907, 0.8709, 0.8739], ["O", 0.524, 0.7633, 0.9596], ["O", 0.0713, 0.1186, 0.694], ["O", 0.9115, 0.2854, 0.7953], ["O", 0.6759, 0.2274, 0.8248], ["O", 0.2098, 0.2743, 0.5716], ["O", 0.8171, 0.9152, 0.4117], ["O", 0.8547, 0.281, 0.8652], ["O", 0.3545, 0.8679, 0.9911], ["O", 0.3463, 0.1369, 0.8344], ["O", 0.9273, 0.8553, 0.8446], ["O", 0.9292, 0.9191, 0.6994], ["O", 0.3893, 0.357, 0.9752], ["Zr", 0.9636, 0.9189, 0.5008], ["O", 0.9979, 0.0019, 0.4477], ["Zr", 0.514, 0.1384, 0.838], ["O", 0.2258, 0.8206, 0.9036], ["Nb", 0.2611, 0.8186, 0.4826], ["O", 0.8148, 0.7118, 0.9276], ["O", 0.389, 0.8583, 0.6816], ["O", 0.2172, 0.1244, 0.4288], ["O", 0.7567, 0.2639, 0.9247], ["O", 0.498, 0.9889, 0.9331], ["Nb", 0.7898, 0.655, 0.4806], ["Nb", 0.91, 0.325, 0.9231], ["O", 0.4926, 0.5762, 0.4564], ["Zr", 0.7899, 0.1805, 0.7833], ["O", 0.9977, 0.8863, 0.5549], ["Nb", 0.722, 0.9743, 0.453], ["O", 0.7708, 0.5992, 0.4345], ["O", 0.6768, 0.6783, 0.6177], ["O", 0.2187, 0.5014, 0.5955], ["O", 0.5645, 0.9874, 0.448], ["Zr", 0.3666, 0.8654, 0.9352], ["O", 0.9385, 0.3252, 0.9735], ["O", 0.0317, 0.2448, 0.4571], ["Zr", 0.1544, 0.8147, 0.7794], ["O", 0.6669, 0.064, 0.6991], ["O", 0.1267, 0.149, 0.9796]]}, "definitions": "The barrier for holes is the channel's valence edge less the insulator's, and that for electrons is the insulator's conduction edge less the channel's. By our own rule, the glass's valence edge passes over one filled level for every 20 anions, which in oxides usually puts it 0.2 to 0.7 eV under the highest, and with nitrogen can put it further. Its conduction edge passes over up to as many empty levels that are spread over fewer than ten atoms.", "run_times": ["r²SCAN and HSE06 on the channel's crystal in our DFT code (8 atoms): 279 s on 16 vCPUs (AMD EPYC).", "melt, quench and vibrations of the glass with PET-MAD, 6 runs (97 atoms): 950 to 1,126 s each on 4 vCPUs (Intel Xeon).", "r²SCAN relaxation of the glass in our DFT code, 6 runs (97 atoms): 210 to 1,498 s each on 16 vCPUs (AMD EPYC, Intel Xeon).", "levels of the glass in our DFT code, once with HSE06 and twice with dielectric-dependent PBE0, 6 runs (97 atoms): 181 to 534 s each on 16 vCPUs (AMD EPYC, Intel Xeon).", "melt and quench of the insulator on the channel with PET-MAD, 10 runs (234 atoms): 508 to 1,313 s each on 16 vCPUs (AMD EPYC, Intel Xeon).", "r²SCAN relaxation of the stack in our DFT code, 10 runs (234 atoms): 307 to 776 s each on 16 vCPUs (AMD EPYC, Intel Xeon)."]}